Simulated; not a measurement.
{"formula": "Ag2ZnGa6", "space_group": "C2/m", "property": "optical response and colour of a metal", "method": {"name": "r²SCAN", "program": "dft", "known_error": "In our tests on 21 metals, its reflectance near 633 nm missed the measured one by 4 percentage points in the median, but by 19 to 28 in copper, TiN and AuAl₂, and in an earlier test by 38 in VN."}, "notes": ["The spectrum is that of independent particles, without local fields or spin–orbit coupling. The free electrons' damping isn't calculated, but taken as 0.1 eV. The transitions between bands are smeared by 0.1 eV, and their lifetimes, which would smooth peaks and dips, are left out.", "A reflectance is a flat surface's at normal incidence, and the colour is that of its mirror reflection in daylight. They and ε are means over polarisations. The film is free-standing and has that mean ε, and the sunlight is AM1.5G. The sphere is far smaller than the wavelength, and a value for a range is a mean over photon energy.", "r²SCAN puts the filled d bands of Ag too high, so any transitions from them begin too low, in a true metal by some tenths of an eV.", "The lowest plasmon is taken as the first energy at which ε₁ rises through zero with an ε₂ under 2, or under 5 if that zero is sharp. The strongest peak of energy loss can lie far higher. Over 8 eV ε₁ often grazes zero, so the plasmon can be many eV wide, and another zero could have counted. Its energy hasn't been tested against measurement."], "caution": "The crystal's structure or ground state is in some doubt; see the notes after the results.", "values": {"unscreened_plasma_energy_of_free_electrons_eV": 6.29, "least_unscreened_plasma_energy_over_polarisations_eV": 5.21, "polarisation_of_plasmon_and_onset": "in the direction in which the crystal conducts best", "lowest_plasmon_eV": 12.68, "interband_onset_eV": null, "reflectance_percent": {"450 nm": 81, "550 nm": 79, "633 nm": 80, "650 nm": 80}, "permittivity_at_633_nm": {"ε1": -29, "ε2": 34}, "interband_ε2": {"0.5 eV": 162, "0.75 eV": 106, "1 eV": 85, "1.25 eV": 68, "1.5 eV": 47, "2 eV": 32, "3 eV": 13, "5 eV": 2.4}, "plasmonic_quality_−ε1/ε2_at_633_nm": 0.85, "colour_CIELAB": {"L*": 92, "a*": 1, "b*": -1, "C*": 1}, "sunlight_absorbed_by_an_opaque_piece_percent": 20, "daylight_through_a_10_nm_film_percent": 11, "width_of_hyperbolic_range_eV": 0.0, "absorption_of_a_small_sphere_in_water_um2_per_um3": {"400 to 700 nm": 5.5, "700 to 1350 nm": 1.8}, "mean_interband_ε2_from_800_to_2500_nm": 88}, "structure": {"cell": {"a": 13.441, "b": 2.866, "c": 8.38, "beta": 98.82}, "sites": [["Ag", "4i", 0.4428, 0, 0.2652], ["Zn", "2a", 0, 0, 0], ["Ga", "4i", 0.1162, 0, 0.3224], ["Ga", "4i", 0.2066, 0, 0.633], ["Ga", "4i", 0.3256, 0, 0.9487]], "relaxed_in": "r²SCAN", "starting_structure": "a calculated one from the Alexandria database"}, "ground_state": {"method": "r²SCAN", "program": "dft", "energy_above_hull_meV_per_atom": 94, "magnetic_order": "none"}, "notes_on_the_results": {"notes": ["The free electrons' plasma energy is 6.29 eV (7.8 along b, 5.5 at 21° from a and 5.2 at 13° from c). The plasmon is given for light polarised in the direction in which the crystal conducts best. With the transitions between bands, the lowest plasmon lies at 12.68 eV, where that polarisation's ε₁ rises through zero and ε₂, with the free electrons' part, is 0.54.", "For light polarised in the direction in which the crystal conducts best, the ε₂ of the transitions between bands is already over 1 at 0.3 eV, the lowest energy that is looked at, so no onset is given. A clear window, in which it stays under 1 just above the plasmon, is looked for only where the plasmon lies under 5 eV.", "At 633 nm, by axis, ε is −47 + 21i along b, −34 + 30i at 28° from c and −6.6 + 52i at 19° from a. Depending on the polarisation, the reflectance runs from 70 to 89%, a contrast of 20 points by the unrounded values.", "The absorption of a small sphere of it in water has no strong, clear peak between 0.5 and 5 eV, but rises to 91 μm² per μm³ by 5 eV. The sphere's plasmon needs ε₁ near −3.5 and a small ε₂.", "From 1.24 eV to 1.87 eV, ε₁ is negative for one polarisation and positive for another, and that is the widest of several such stretches. But to count as hyperbolic it has to be larger in size than ε₂ in both, and no such range is 0.05 eV wide. Within that stretch it comes nearest at 1.76 eV, where ε is −54 + 29i along b and 2.6 + 47i at 18° from a.", "The remaining notes are on the crystal's structure and ground state.", "The crystal's relaxation moved far from the starting structure."]}, "run_times": {"this_property": ["r²SCAN single point with independent-particle optics (9 atoms, 432 k-points, 216-point k-mesh for the optics, 113 bands, k·p interpolation between the k-points): 49 s on 16 vCPUs (AMD EPYC)."]}}